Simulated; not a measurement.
{"formula": "La2O2(SO4)", "space_group": "C2/c", "property": "the elastic constants, and the bulk, shear and Young's moduli, in HSE06", "method": {"name": "small strains in HSE06, starting from the crystal as relaxed in HSE06", "program": "dft", "run_in": "HSE06", "as_run": ["The DFT code strained the relaxed crystal in HSE06. Its stresses are corrected for a coarse k-mesh by runs of r²SCAN."], "in_general": "The crystal is relaxed in HSE06, with D3 dispersion if its ground state is in HSE06+D3 or has layers, chains or molecules, and strained slightly along each independent direction, in its magnetic order. Each cell's atoms are relaxed on a coarse k-mesh, and r²SCAN's change of stress on a fine one corrects for that, except in magnetic, correlated or nearly gapless insulators. The moduli are Hill's means at 0 K. The DFT code relaxes the crystal and each strained cell's atoms, and gives the stresses. Our own scripts combine them and fit the constants."}, "notes": ["The DFT code strained the relaxed crystal in HSE06. Its stresses are corrected for a coarse k-mesh by runs of r²SCAN."], "structure": {"cell": {"a": 14.401, "b": 4.288, "c": 8.391, "beta": 107.09}, "sites": [["La", "8f", 0.1679, 0.0052, 0.0838], ["S", "4e", 0, 0.4405, 0.25], ["O", "8f", 0.0008, 0.2381, 0.3933], ["O", "8f", 0.0884, 0.368, 0.7933], ["O", "8f", 0.2475, 0.4871, 0.6238]], "relaxed_in": "HSE06", "starting_structure": "a calculated one from the Materials Project"}, "values": {"bulk_modulus_in_HSE06_in_GPa": 107, "shear_modulus_in_HSE06_in_GPa": 40, "Young's_modulus_in_HSE06_in_GPa": 107}, "notes_on_the_results": {"notes": ["Elastic constants in GPa (atoms relaxed under strains of about 1%, x along a and y in the plane of a and b): C₁₁ = 156, C₁₂ = 87.9, C₁₃ = 81.3, C₂₂ = 163, C₂₃ = 72.1, C₃₃ = 164, C₄₄ = 60.2, C₅₅ = 39.0, C₆₆ = 29.2, C₁₅ = −3.9, C₂₅ = 7.3, C₃₅ = 2.0, C₄₆ = −6.9.", "A polycrystal, by Hill's mean: bulk modulus 107 GPa, shear modulus 40.2 GPa, Young's modulus 107 GPa, Poisson's ratio 0.33.", "Held at HSE06's lattice and not its own, and with its atoms relaxed, r²SCAN gives a bulk modulus of 112 GPa and a shear modulus of 41.4 GPa."]}, "run_times": {"this_calculation": ["r²SCAN relaxation in a fixed cell for the elastic constants, 9 runs (18 atoms, 80 k-points): from 10 s (5 steps) to 47 s (6 steps) on 16 vCPUs, summing to 3.4 min.", "HSE06 relaxation in a fixed cell for the elastic constants, 8 runs (18 atoms, 16 k-points): from 14 s (4 steps) to 29 s (5 steps) on 16 vCPUs, summing to 2.5 min.", "r²SCAN single point for the elastic constants, 12 runs (18 atoms): from 6 s (16 k-points) to 32 s (80 k-points) on 4 vCPUs, summing to 2.8 min.", "r²SCAN single point for the elastic constants, 4 runs (18 atoms, 80 k-points): 5 to 11 s each on 16 vCPUs (AMD EPYC), summing to 28 s.", "Together these used 1.9 vCPU-hours."]}}